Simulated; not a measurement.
{"formula": "AgHg2InTe4", "space_group": "I-42m", "property": "Pockels effect", "method": {"name": "r²SCAN perturbation theory for χ⁽²⁾, the Raman tensors and the Born charges, and r²SCAN+rVV10 finite displacements for the vibrations at Γ, in a clamped cell at 0 K and at low optical frequency", "program": "The DFT code, with our own scripts for combining those by Veithen, Gonze and Ghosez's formula", "known_error": "The error of these figures isn't known, since our tests against measurement counted no such run."}, "notes": ["The remaining notes are on the crystal's structure and ground state.", "r²SCAN+rVV10 puts Cu's and Ag's filled d levels too high, so such a compound's gap is typically 0.6 to 1.1 eV too narrow, and can close."], "caution": "Some of these results are doubtful; see the notes after them.", "structure": {"cell": {"a": 6.5, "c": 12.903}, "sites": [["Ag", "2a", 0, 0, 0], ["Hg", "4d", 0, 0.5, 0.25], ["In", "2b", 0, 0, 0.5], ["Te", "8i", 0.2475, 0.2475, 0.1223]], "relaxed_in": "r²SCAN+rVV10", "starting_structure": "a calculated one, made by putting other elements into a structure from the Materials Project or the Crystallography Open Database and relaxing it with the learned potential PET-OMat"}, "values": {"largest_r_pm_per_V": null, "largest_n3r_pm_per_V": null, "largest_n3r_over_the_permittivity_along_the_field_pm_per_V": null}, "ground_state": {"method": "r²SCAN+rVV10", "program": "dft", "energy_above_hull_meV_per_atom": 1, "magnetic_order": "none"}, "notes_on_the_results": {"notes": ["This run failed a check, so its figures are only in these notes, as calculated, and aren't given as values. In r²SCAN+rVV10 the gap is only 0.05 eV, under our limit of 0.3 eV, below which a response of third order may be far off. In r²SCAN+rVV10 the least direct gap is only 0.05 eV, under our limit of 0.7 eV, below which a response of third order depends strongly on the gap, and may not be converged. In r²SCAN+rVV10 the gap is only 0.05 eV, under our limit of 0.1 eV, below which the response to a field may not be converged.", "The electrons' response keeps r²SCAN's own gap, which is about 0.1 eV on its k-mesh, though a mesh can miss the band edges. The cell is clamped, as above its acoustic resonances, so the part that a piezoelectric strain adds is left out.", "r in pm/V, with its electrons' and its ions' parts in brackets, and x, y and z along a, b and c: r₄₁ = −22.0 (−20.9, −1.08), r₆₃ = −20.9 (−22.0, +1.16), and symmetry gives the rest.", "The largest coefficient for any polarisation of the light and direction of the field is 24.9 pm/V, for light polarised at θ = 53° from z and φ = 45° from x, and a field at θ = 57° from z and φ = 45° from x. The clamped permittivity along that field is 20.8.", "Of that coefficient, taken as positive, the electrons give +24.5 pm/V and the ions +0.47. The ions' largest parts come from the vibrations at 19 cm⁻¹ (+1.35 pm/V, with its kinetic energy 38% on Hg, 31% on Te and 24% on Ag), 120 cm⁻¹ (−1.05 pm/V, with 68% on Te and 26% on Hg) and 36 cm⁻¹ (+0.41 pm/V, with 55% on Hg, 26% on Te and 16% on In).", "The electrons' refractive index n at low frequency is 3.699 for light polarised across c and 3.800 along it. A field E changes the refractive index n by −n³rE/2.", "The product n³r reaches 1300 pm/V, for about the same light and field as r.", "The ratio of n³r to the clamped permittivity along the field reaches 62.8 pm/V, for about the same light and field as r.", "Spin–orbit coupling, which this response leaves out, closes the crystal's calculated gap, and if it closes the real one these values don't hold."]}, "run_times": {"this_property": ["r²SCAN DFPT Raman tensors and χ⁽²⁾ with their ground state (8 atoms, 4×4×4 k-mesh, 8×8×8 k-mesh for the density and further k-points of its own for the field's response): 24 min on 16 vCPUs (AMD EPYC).", "r²SCAN+rVV10 finite-difference Γ-point phonons with their ground state (8 atoms, 147 k-points): 93 s on 16 vCPUs (AMD EPYC).", "r²SCAN DFPT permittivity and Born charges with their ground state (8 atoms, 147 k-points, 245-point k-mesh for the density and further k-points of its own for the field's response): 81 s on 16 vCPUs (AMD EPYC).", "Together these used 7.1 vCPU-hours."]}}